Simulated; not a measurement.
{"formula": "YbGaAl", "space_group": "P6_3/mmc", "property": "optical response and colour of a metal", "method": {"name": "r²SCAN", "program": "dft", "known_error": "In our tests on 21 metals, its reflectance near 633 nm missed the measured one by 4 percentage points in the median, but by 19 to 28 in copper, TiN and AuAl₂, and in an earlier test by 38 in VN."}, "notes": ["The spectrum is that of independent particles, without local fields or spin–orbit coupling. The free electrons' damping isn't calculated, but taken as 0.1 eV. The transitions between bands are smeared by 0.1 eV, and their lifetimes, which would smooth peaks and dips, are left out.", "A reflectance is a flat surface's at normal incidence, and the colour is that of its mirror reflection in daylight. They and ε are means over polarisations. The film is free-standing and has that mean ε, and the sunlight is AM1.5G. The sphere is far smaller than the wavelength, and a value for a range is a mean over photon energy. The dip is the lowest clear local minimum from 390 to 750 nm, and its place is only rough.", "Correlation, which makes the electrons of a narrow f band heavier, is left out, so the real plasma energies are probably lower. r²SCAN misplaces the f levels of Yb, so the transitions from or to them are unreliable.", "The lowest plasmon is taken as the first energy at which ε₁ rises through zero with an ε₂ under 2, or under 5 if that zero is sharp. The strongest peak of energy loss can lie far higher. Over 8 eV ε₁ often grazes zero, so the plasmon can be many eV wide, and another zero could have counted. Its energy hasn't been tested against measurement.", "The remaining notes are on the crystal's structure and ground state.", "A real form can lie above another if it is made at high pressure or temperature. DFT can also misrank two forms, as r²SCAN puts rutile above anatase, and hcp Co above bcc.", "r²SCAN binds trivalent Yb too weakly, by about 0.6 eV for each Yb atom beyond its usual error, and divalent YbCl₂ by 0.4, in our tests against measurement. It also puts Yb's filled 4f levels too high, which narrows the gap of a compound of divalent Yb or closes it."], "caution": "The crystal's structure or ground state is in some doubt; see the notes after the results.", "values": {"unscreened_plasma_energy_of_free_electrons_eV": 3.89, "least_unscreened_plasma_energy_over_polarisations_eV": 3.57, "polarisation_of_plasmon_and_onset": "across c", "lowest_plasmon_eV": 14.09, "interband_onset_eV": null, "reflectance_percent": {"450 nm": 52, "550 nm": 54, "633 nm": 54, "650 nm": 52}, "permittivity_at_633_nm": {"ε1": 4.4, "ε2": 22}, "dip_in_reflectance": {"wavelength_nm": 740, "reflectance_percent": 47}, "interband_ε2": {"0.5 eV": 79, "0.75 eV": 73, "1 eV": 38, "1.25 eV": 16, "1.5 eV": 9.1, "2 eV": 22, "3 eV": 13, "5 eV": 6.5}, "colour_CIELAB": {"L*": 78, "a*": 2, "b*": 2, "C*": 2}, "sunlight_absorbed_by_an_opaque_piece_percent": 39, "daylight_through_a_10_nm_film_percent": 24, "width_of_hyperbolic_range_eV": 0.0, "absorption_of_a_small_sphere_in_water_um2_per_um3": {"400 to 700 nm": 16, "700 to 1350 nm": 7.1}, "mean_interband_ε2_from_800_to_2500_nm": 42}, "structure": {"cell": {"a": 4.439, "c": 7.16}, "sites": [["Yb", "2a", 0, 0, 0], ["Ga", "2c", "1/3", "2/3", 0.25], ["Al", "2d", "1/3", "2/3", 0.75]], "relaxed_in": "r²SCAN", "starting_structure": "a calculated one from the Materials Project"}, "ground_state": {"method": "r²SCAN", "program": "dft", "energy_above_hull_meV_per_atom": 39, "magnetic_order": "none"}, "notes_on_the_results": {"notes": ["The free electrons' plasma energy is 3.89 eV (4.0 across c and 3.6 along c). The plasmon is given for light polarised across c, where the crystal conducts best. That polarisation's ε₁ first rises through zero at 1.52 eV, but with an ε₂ of 7.9 that is too damped to count as a plasmon. The lowest zero that is sharp, or has little loss, is the plasmon at 14.09 eV.", "Up to 8 eV, the mean ε₂ of the transitions between bands has local peaks of 22 at 2.0 eV and 16 at 3.9 eV. For light polarised across c, the ε₂ of the transitions between bands is already over 1 at 0.3 eV, the lowest energy that is looked at, so no onset is given. A clear window, in which it stays under 1 just above the plasmon, is looked for only where the plasmon lies under 5 eV.", "At 633 nm, by axis, ε is 8.8 + 26i across c and −4.2 + 14i along c.", "Between 0.5 and 5 eV, a small sphere of it in water absorbs with its most prominent peak at 1.48 eV, where its cross-section for each volume is 14 μm² per μm³ and ε is −2.3 + 8.1i for the polarisation that absorbs most. By 5 eV that cross-section has risen further, to 68. The sphere's plasmon needs ε₁ near −3.5 and a small ε₂.", "From 3.07 eV to 3.89 eV, ε₁ is negative for one polarisation and positive for another, and that is the widest of several such stretches. But to count as hyperbolic it has to be larger in size than ε₂ in both, and no such range is 0.05 eV wide. Within that stretch it comes nearest at 3.64 eV, where ε is 4.5 + 15i across c and −5.2 + 6.9i along c.", "The remaining notes are on the crystal's structure and ground state.", "Another structure of this formula, one built by analogy with a form of TmGaAl, in space group C2/m, lies 7 meV per atom below the crystal.", "Spin–orbit coupling takes the ground state's density of states at the Fermi level from 0.66 to 2.09 per eV per atom. So large a change may come from a sharp peak, and is then unreliable."]}, "run_times": {"this_property": ["r²SCAN single point with independent-particle optics (6 atoms, 600 k-points, 46 empty bands): 7.4 min on 4 vCPUs (AMD EPYC)."]}}